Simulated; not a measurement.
{"material": "W on AlSb(110)", "family": "semiconductors under one contact", "design": {"semiconductor": "AlSb", "face": "(110)", "contact": "W"}, "name": "W on AlSb(110)", "semiconductor": "AlSb", "semiconductor_face": "(110)", "contact": "W", "contact_structure": "bcc", "contact_space_group": "Im-3m", "spin": "none, so any magnetic order is left out", "terminating_element": null, "segregated_element": null, "method": "Periodic cells of alternating semiconductor and contact, each with two interfaces and its own orientation of the contact, which takes the strain. The learned potential PET-MAD chose each cell's endings and arrangement. Our DFT code then relaxed all but the semiconductor's middle in r²SCAN (PAW, 480 eV). A barrier joins r²SCAN's Fermi level to the bulk's HSE06 band edges through the electrostatic potential in that middle, with spin–orbit coupling in the valence edge. It and the interface energy are means of the cell's two interfaces. The interface energy is against the bulk semiconductor and the strained contact, whose strain energy is the learned potential's, at the chemical potentials given, which are in the middle of any range that is left free, and against the pure element for any added atoms. That with no reservoir has each cell at the potentials that favour it least, of those that the two crystals allow. A relaxation has settled once its forces are under 0.12 eV/Å and the next step promises under 0.03 eV, or once they are under 0.35 eV/Å and two steps have gained under 0.03 eV.", "check_against_measurements": {"summary": "The calculated electron barriers were compared with 84 published values, for cleanly laid metals and a few silicides on 16 semiconductors, and their difference between two semiconductors under one contact was 0.42 eV off (root mean square), or 0.38 eV without two partly finished cases. Diamond, SiC, GaN and ZnO were then set aside, as their barriers had been 0.6 to 1.2 eV off in separate checks of changing the contact, and on the other eleven it was 0.30 eV off, against 0.58 eV for predicting none, with barriers that were 0.16 eV too low on average, and nearly 0.4 eV on ZnS, ZnTe and CdTe. The difference between two contacts on one III–V crystal was worse than predicting none, and so was that between two nitrides or other such compounds on Si or Ge. On Ge, counting a later comparison, six of the seven contacts that were calculated under 0.35 eV measure 0.49 to 0.60. The ordered alloys, InAs, GaSb, AlSb, AlP, BP, BAs, BeTe, CdSe, the polar faces of CdS, compound contacts on any of these but Si and Ge, hole barriers, interface energies and the effect of changing the face are unchecked.", "properties": {"electron barrier": {"bar": "missed, with an error in a change of 0.42 eV, against a bar of 0.40 and 1.50 for predicting no change, once two partly finished cases are counted", "least_change_taken_as_resolved": "0.45 eV"}}, "failed": {"a barrier's change between two contacts on one III–V crystal": "an error in a change of 0.22 eV, against a bar of 0.40 and 0.17 for predicting no change", "a barrier's change between two nitrides or other such compounds on Si or Ge": "an error in a change of 0.36 eV, against a bar of 0.40 and 0.26 for predicting no change"}}, "notes": ["every interface is clean and at 0 K; the search lets the outer 3 to 4 Å of each crystal mix, which for a reactive metal can take up most or all of the contact, as that may be only 11 Å thick", "the search is short and can miss the lowest arrangement, and the barriers have no image lowering or band bending", "the k-mesh is shifted to leave out the zone's centre, so states at a band's very edge aren't sampled; a negative barrier means that the Fermi level lies in the band, and its size is rough", "VASP supplied the band edges' small steps from the k-mesh to the true extrema, and the spin–orbit shift"], "electron_barrier_eV": 0.84, "hole_barrier_eV": 0.73, "hse06_band_gap_eV": 1.57, "interface_energy_J_per_m2": 1.69, "interface_energy_with_no_reservoir_J_per_m2": 1.77, "values_are": "means over the cells", "cells_without_a_result": 0, "barrier_standard_error_eV": 0.14, "barrier_standard_error_is": "from the difference between a cell's two interfaces", "chemical_potentials_against_the_elements_eV": {"Al": -0.27, "Sb": -0.27, "W": 0.0}, "cells": [{"contact_face": "(100)", "contact_strains_percent": [3.4, -2.5], "area_angstrom2": 81.0, "formula": "Al39Sb37W64", "electron_barrier_eV": 0.81, "hole_barrier_eV": 0.76, "interface_energy_J_per_m2": 1.5, "k_mesh": [4, 2, 1], "largest_force_eV_per_angstrom": 0.045, "relaxation_settled": true, "thickest_mixed_layer_angstrom": 0.0, "contact_atoms": 64, "contact_atoms_over_3.6_angstrom_from_the_semiconductors": 32, "structure_from_the_learned_potential": {"lattice_angstrom": [[0.0, 6.18, 0.0], [-13.11, 0.0, 0.0], [5.986, -1.507, 39.204]], "species": ["W", "W", "W", "W", "W", "W", "W", "W", "W", "W", "W", "W", "W", "W", "W", "W", "W", "W", "W", "W", "W", "W", "W", "W", "Al", "Al", "Al", "Al", "Al", "Sb", "Sb", "Sb", "Sb", "Sb", "Sb", "Al", "Al", "Al", "Al", "Sb", "Al", "Al", "Sb", "Sb", "Al", "Al", "Al", "Sb", "Sb", "Sb", "Al", "Al", "Al", "Sb", "Sb", "Sb", "Al", "Al", "Al", "Sb", "Sb", "Sb", "Al", "Al", "Al", "Sb", "Sb", "Sb", "Al", "Al", "Al", "Sb", "Sb", "Sb", "Al", "Al", "Al", "Sb", "Sb", "Sb", "Sb", "Sb", "Al", "Al", "Sb", "Al", "Al", "Al", "Al", "Sb", "Sb", "Sb", "Sb", "Sb", "Sb", "Sb", "Al", "Al", "Al", "Al", "W", "W", "W", "W", "W", "W", "W", "W", "W", "W", "W", "W", "W", "W", "W", "W", "W", "W", "W", "W", "W", "W", "W", "W", "W", "W", "W", "W", "W", "W", "W", "W", "W", "W", "W", "W", "W", "W", "W", "W"], "cartesian_positions_angstrom": [[-10.364, 3.658, -17.247], [-7.094, 3.658, -17.242], [-7.093, 0.565, -17.239], [-10.365, 0.566, -17.244], [-0.533, 3.664, -17.229], [-3.81, 3.664, -17.223], [-0.534, 0.564, -17.227], [-3.809, 0.564, -17.222], [-8.728, 5.204, -15.653], [-12.006, 2.111, -15.655], [-5.447, 2.111, -15.649], [-2.171, 2.116, -15.646], [-8.728, 2.107, -15.649], [-12.0, 5.21, -15.63], [-5.453, 5.21, -15.626], [-2.169, 5.212, -15.614], [-10.39, 3.667, -14.14], [-7.068, 3.666, -14.138], [-0.513, 3.591, -14.102], [-7.077, 0.546, -14.104], [-3.833, 3.59, -14.099], [-10.38, 0.546, -14.106], [-0.52, 0.636, -14.078], [-3.827, 0.635, -14.076], [-8.727, 2.131, -12.772], [-2.17, 5.179, -12.764], [-12.059, 5.192, -12.57], [-5.396, 5.193, -12.565], [-8.727, 5.195, -12.544], [-2.171, 2.114, -12.236], [-11.812, 2.09, -12.223], [-5.64, 2.092, -12.221], [-13.059, 4.82, -9.88], [-8.734, 4.467, -9.894], [-4.413, 4.817, -9.878], [-2.182, 3.294, -9.754], [-11.052, 3.078, -9.703], [-6.422, 3.077, -9.7], [-8.74, 6.074, -7.72], [-2.181, 1.598, -7.671], [-0.01, 0.034, -7.624], [-4.356, 0.035, -7.624], [-10.901, 1.475, -7.606], [-6.574, 1.474, -7.604], [-10.925, 3.09, -5.463], [-6.555, 3.09, -5.463], [-2.185, 3.09, -5.463], [-13.11, 4.635, -5.463], [-8.74, 4.635, -5.463], [-4.37, 4.635, -5.463], [-8.74, 0.0, -3.278], [-4.37, 0.0, -3.278], [-13.11, 0.0, -3.278], [-10.925, 1.545, -3.278], [-6.555, 1.545, -3.278], [-2.185, 1.545, -3.278], [-6.555, 3.09, -1.092], [-2.185, 3.09, -1.092], [-10.925, 3.09, -1.092], [-8.74, 4.635, -1.092], [-4.37, 4.635, -1.092], [0.0, 4.635, -1.092], [-4.37, 0.0, 1.092], [-13.11, 0.0, 1.092], [-8.74, 0.0, 1.092], [-6.555, 1.545, 1.092], [-2.185, 1.545, 1.092], [-10.925, 1.545, 1.092], [-2.185, 3.09, 3.278], [-10.925, 3.09, 3.278], [-6.555, 3.09, 3.278], [-4.37, 4.635, 3.278], [0.0, 4.635, 3.278], [-8.74, 4.635, 3.278], [-13.11, 0.0, 5.463], [-8.74, 0.0, 5.463], [-4.37, 0.0, 5.463], [-2.185, 1.545, 5.463], [-10.925, 1.545, 5.463], [-6.555, 1.545, 5.463], [-8.778, 4.549, 7.587], [-13.081, 4.549, 7.587], [-6.543, 3.141, 7.62], [-2.208, 3.14, 7.618], [-4.374, 4.714, 7.708], [-10.931, 2.969, 7.715], [-0.091, 6.134, 9.684], [-8.662, 6.134, 9.682], [-4.376, 0.297, 9.784], [-6.706, 1.713, 9.851], [-2.044, 1.714, 9.85], [-10.93, 1.38, 9.904], [-7.86, 5.201, 12.233], [-0.899, 5.204, 12.234], [-4.38, 5.252, 12.312], [-4.378, 2.153, 12.435], [-10.931, 2.12, 12.553], [-7.684, 2.122, 12.584], [-1.071, 2.121, 12.585], [-10.931, 5.246, 12.768], [-6.059, 3.743, 14.088], [-2.702, 3.745, 14.088], [-12.569, 3.668, 14.126], [-6.055, 0.553, 14.114], [-9.3, 3.668, 14.129], [-2.704, 0.553, 14.114], [-9.287, 0.595, 14.161], [-12.579, 0.596, 14.161], [-4.379, 2.156, 15.601], [-1.093, 2.152, 15.641], [-7.664, 2.152, 15.643], [-4.379, 5.241, 15.639], [-1.097, 5.234, 15.665], [-10.932, 5.227, 15.669], [-7.659, 5.235, 15.668], [-10.933, 2.143, 15.678], [-6.016, 3.689, 17.232], [-2.745, 3.689, 17.229], [-2.744, 0.607, 17.231], [-6.017, 0.608, 17.234], [-9.297, 3.689, 17.26], [-12.573, 3.688, 17.258], [-9.298, 0.6, 17.264], [-12.572, 0.6, 17.262], [-1.107, 2.148, 18.803], [-10.935, 2.147, 18.823], [-7.654, 2.148, 18.809], [-4.382, 2.15, 18.79], [-1.105, 5.237, 18.807], [-10.935, 5.237, 18.823], [-7.655, 5.238, 18.812], [-4.382, 5.238, 18.793], [-2.744, 0.604, 20.394], [-12.577, 0.604, 20.412], [-9.294, 0.605, 20.415], [-6.017, 0.604, 20.399], [-2.744, 3.694, 20.396], [-12.574, 3.694, 20.415], [-9.294, 3.695, 20.417], [-6.02, 3.695, 20.404]]}, "structure_relaxed_in_r2scan": {"lattice_angstrom": [[0.0, 6.18, 0.0], [-13.11, 0.0, 0.0], [5.992, -1.51, 39.14]], "species": ["W", "W", "W", "W", "W", "W", "W", "W", "W", "W", "W", "W", "W", "W", "W", "W", "W", "W", "W", "W", "W", "W", "W", "W", "Al", "Al", "Al", "Al", "Al", "Sb", "Sb", "Sb", "Sb", "Sb", "Sb", "Al", "Al", "Al", "Al", "Sb", "Al", "Al", "Sb", "Sb", "Al", "Al", "Al", "Sb", "Sb", "Sb", "Al", "Al", "Al", "Sb", "Sb", "Sb", "Al", "Al", "Al", "Sb", "Sb", "Sb", "Al", "Al", "Al", "Sb", "Sb", "Sb", "Al", "Al", "Al", "Sb", "Sb", "Sb", "Al", "Al", "Al", "Sb", "Sb", "Sb", "Sb", "Sb", "Al", "Al", "Sb", "Al", "Al", "Al", "Al", "Sb", "Sb", "Sb", "Sb", "Sb", "Sb", "Sb", "Al", "Al", "Al", "Al", "W", "W", "W", "W", "W", "W", "W", "W", "W", "W", "W", "W", "W", "W", "W", "W", "W", "W", "W", "W", "W", "W", "W", "W", "W", "W", "W", "W", "W", "W", "W", "W", "W", "W", "W", "W", "W", "W", "W", "W"], "cartesian_positions_angstrom": [[-10.37, 3.663, -17.228], [-7.09, 3.664, -17.219], [-7.091, 0.574, -17.214], [-10.37, 0.574, -17.217], [-0.534, 3.667, -17.21], [-3.814, 3.667, -17.208], [-0.532, 0.576, -17.203], [-3.815, 0.576, -17.198], [-8.731, 5.206, -15.59], [-12.008, 2.12, -15.626], [-5.451, 2.121, -15.617], [-2.173, 2.124, -15.611], [-8.732, 2.116, -15.613], [-12.011, 5.212, -15.596], [-5.449, 5.213, -15.59], [-2.173, 5.215, -15.577], [-10.404, 3.676, -14.112], [-7.058, 3.677, -14.107], [-0.505, 3.61, -14.083], [-7.067, 0.553, -14.093], [-3.841, 3.613, -14.083], [-10.395, 0.553, -14.091], [-0.511, 0.656, -14.056], [-3.834, 0.653, -14.054], [-8.732, 2.12, -12.771], [-2.166, 5.212, -12.765], [-12.071, 5.212, -12.552], [-5.392, 5.212, -12.55], [-8.733, 5.212, -12.556], [-2.173, 2.133, -12.28], [-11.789, 2.086, -12.218], [-5.672, 2.086, -12.218], [-13.052, 4.839, -9.895], [-8.736, 4.458, -9.927], [-4.421, 4.836, -9.893], [-2.18, 3.276, -9.801], [-11.072, 3.076, -9.715], [-6.4, 3.075, -9.714], [-8.738, 6.062, -7.724], [-2.183, 1.61, -7.68], [-0.006, 0.04, -7.626], [-4.36, 0.04, -7.626], [-10.895, 1.48, -7.617], [-6.58, 1.48, -7.616], [-10.925, 3.09, -5.463], [-6.555, 3.09, -5.463], [-2.185, 3.09, -5.463], [-13.11, 4.635, -5.463], [-8.74, 4.635, -5.463], [-4.37, 4.635, -5.463], [-8.74, 0.0, -3.278], [-4.37, 0.0, -3.278], [-13.11, 0.0, -3.278], [-10.925, 1.545, -3.278], [-6.555, 1.545, -3.278], [-2.185, 1.545, -3.278], [-6.555, 3.09, -1.092], [-2.185, 3.09, -1.092], [-10.925, 3.09, -1.092], [-8.74, 4.635, -1.092], [-4.37, 4.635, -1.092], [0.0, 4.635, -1.092], [-4.37, 0.0, 1.092], [-13.11, 0.0, 1.092], [-8.74, 0.0, 1.092], [-6.555, 1.545, 1.092], [-2.185, 1.545, 1.092], [-10.925, 1.545, 1.092], [-2.185, 3.09, 3.278], [-10.925, 3.09, 3.278], [-6.555, 3.09, 3.278], [-4.37, 4.635, 3.278], [0.0, 4.635, 3.278], [-8.74, 4.635, 3.278], [-13.11, 0.0, 5.463], [-8.74, 0.0, 5.463], [-4.37, 0.0, 5.463], [-2.185, 1.545, 5.463], [-10.925, 1.545, 5.463], [-6.555, 1.545, 5.463], [-8.782, 4.553, 7.596], [-13.074, 4.554, 7.598], [-6.543, 3.146, 7.618], [-2.203, 3.147, 7.618], [-4.373, 4.724, 7.715], [-10.928, 2.954, 7.721], [-0.114, 6.142, 9.691], [-8.638, 6.14, 9.69], [-4.376, 0.319, 9.792], [-6.706, 1.727, 9.848], [-2.048, 1.728, 9.849], [-10.93, 1.366, 9.935], [-7.892, 5.212, 12.23], [-0.864, 5.214, 12.232], [-4.377, 5.287, 12.311], [-4.38, 2.193, 12.393], [-10.93, 2.15, 12.569], [-7.669, 2.152, 12.549], [-1.089, 2.151, 12.548], [-10.931, 5.244, 12.781], [-6.042, 3.784, 14.064], [-2.714, 3.781, 14.067], [-12.585, 3.68, 14.113], [-6.049, 0.572, 14.105], [-9.28, 3.681, 14.117], [-2.708, 0.573, 14.107], [-9.272, 0.616, 14.135], [-12.592, 0.618, 14.138], [-4.378, 2.166, 15.554], [-1.101, 2.159, 15.601], [-7.653, 2.159, 15.603], [-4.379, 5.257, 15.622], [-1.093, 5.248, 15.63], [-10.931, 5.241, 15.637], [-7.66, 5.249, 15.634], [-10.931, 2.15, 15.615], [-6.016, 3.703, 17.207], [-2.739, 3.702, 17.209], [-2.74, 0.615, 17.217], [-6.016, 0.615, 17.217], [-9.291, 3.699, 17.236], [-12.573, 3.7, 17.232], [-9.292, 0.609, 17.242], [-12.572, 0.609, 17.24], [-1.105, 2.156, 18.768], [-10.932, 2.156, 18.776], [-7.649, 2.157, 18.774], [-4.377, 2.158, 18.748], [-1.102, 5.246, 18.771], [-10.932, 5.246, 18.788], [-7.65, 5.247, 18.778], [-4.377, 5.248, 18.766], [-2.739, 0.61, 20.374], [-12.572, 0.61, 20.384], [-9.291, 0.611, 20.387], [-6.015, 0.611, 20.373], [-2.739, 3.702, 20.378], [-12.57, 3.702, 20.384], [-9.291, 3.702, 20.393], [-6.017, 3.702, 20.373]]}}, {"contact_face": "(110)", "contact_strains_percent": [-2.5, -2.5], "area_angstrom2": 54.0, "formula": "Al27Sb24W47", "electron_barrier_eV": 0.87, "hole_barrier_eV": 0.7, "interface_energy_J_per_m2": 1.87, "rough_electron_barriers_at_the_semiconductors_upper_and_lower_faces_from_the_field_in_its_middle_eV": [0.6, 1.15], "k_mesh": [4, 4, 1], "largest_force_eV_per_angstrom": 0.056, "relaxation_settled": true, "thickest_mixed_layer_angstrom": 0.1, "contact_atoms": 47, "contact_atoms_over_3.6_angstrom_from_the_semiconductors": 28, "structure_from_the_learned_potential": {"lattice_angstrom": [[4.37, 6.18, 0.0], [-4.37, 6.18, 0.0], [2.191, -0.072, 40.052]], "species": ["W", "W", "W", "W", "W", "W", "W", "W", "W", "W", "W", "W", "W", "W", "W", "W", "Al", "Al", "Al", "Al", "Sb", "Sb", "Al", "Al", "Sb", "Sb", "Sb", "Sb", "Al", "Al", "Al", "Al", "Sb", "Sb", "Al", "Al", "Sb", "Sb", "Al", "Al", "Sb", "Sb", "Al", "Al", "Sb", "Sb", "Al", "Al", "Sb", "Sb", "Al", "Al", "Sb", "Sb", "Sb", "Sb", "Al", "Al", "Al", "Al", "Sb", "Sb", "Sb", "Sb", "Al", "Al", "Al", "W", "W", "W", "W", "W", "W", "W", "W", "W", "W", "W", "W", "W", "W", "W", "W", "W", "W", "W", "W", "W", "W", "W", "W", "W", "W", "W", "W", "W", "W", "W"], "cartesian_positions_angstrom": [[2.172, 3.472, -16.808], [-2.199, 3.472, -16.808], [-0.014, 1.913, -16.8], [-0.014, 8.094, -16.8], [2.171, 6.538, -16.792], [-2.199, 6.538, -16.792], [-0.014, 5.008, -16.753], [-0.014, 11.188, -16.753], [2.169, 8.086, -14.633], [-2.201, 8.086, -14.633], [2.171, 5.009, -14.495], [-2.199, 5.009, -14.495], [-0.014, 6.583, -14.47], [-0.014, 0.402, -14.471], [-0.01, 3.463, -14.464], [-0.01, 9.644, -14.464], [-2.162, 9.478, -12.464], [-2.162, 3.298, -12.464], [0.024, 5.002, -12.271], [0.024, 11.183, -12.271], [2.206, 6.783, -12.186], [-2.164, 6.783, -12.186], [2.18, 3.102, -9.84], [-2.19, 3.102, -9.84], [-0.003, 10.762, -9.625], [-0.003, 4.581, -9.625], [-2.181, 7.722, -7.668], [2.189, 7.722, -7.669], [0.004, 6.234, -7.585], [0.003, 0.054, -7.586], [-2.185, 9.27, -5.463], [-2.185, 3.09, -5.463], [0.0, 10.816, -5.463], [0.0, 4.635, -5.463], [0.0, 0.0, -3.278], [0.0, 6.18, -3.278], [-2.185, 7.725, -3.278], [2.185, 7.725, -3.278], [-2.185, 9.27, -1.092], [-2.185, 3.09, -1.092], [0.0, 10.816, -1.092], [0.0, 4.635, -1.092], [0.0, 0.0, 1.092], [0.0, 6.18, 1.092], [-2.185, 7.725, 1.092], [2.185, 7.725, 1.092], [2.185, 3.09, 3.278], [-2.185, 3.09, 3.278], [0.0, 10.816, 3.278], [0.0, 4.635, 3.278], [0.0, 0.0, 5.463], [0.0, 6.18, 5.463], [-2.185, 7.725, 5.463], [2.185, 7.725, 5.463], [-0.013, 4.576, 7.588], [0.009, 10.755, 7.588], [-2.188, 9.247, 7.667], [2.182, 9.204, 7.704], [0.029, 6.22, 9.639], [4.336, 6.22, 9.638], [-2.188, 7.838, 9.966], [2.183, 7.859, 10.032], [-0.011, 4.876, 11.953], [-0.033, 11.056, 11.953], [-0.139, 8.048, 12.008], [0.128, 1.87, 12.008], [2.178, 8.011, 14.055], [2.176, 4.962, 14.076], [-2.193, 4.902, 14.08], [0.016, 0.304, 14.175], [-0.033, 6.485, 14.176], [0.012, 3.356, 14.197], [-0.029, 9.535, 14.196], [-2.192, 8.013, 14.202], [2.176, 6.457, 16.396], [-2.193, 3.393, 16.399], [-2.193, 6.466, 16.402], [2.177, 3.387, 16.406], [-0.009, 11.107, 16.412], [-0.009, 4.926, 16.413], [-0.032, 1.836, 16.434], [0.015, 8.017, 16.435], [2.176, 4.928, 18.691], [2.177, 8.018, 18.7], [-0.009, 9.565, 18.697], [-0.008, 3.384, 18.696], [-2.194, 4.928, 18.691], [-0.008, 0.29, 18.697], [-0.009, 6.47, 18.697], [-2.193, 8.018, 18.688], [2.177, 6.476, 20.982], [-2.193, 3.386, 20.979], [-0.009, 11.111, 20.983], [-0.008, 4.931, 20.984], [-2.193, 6.476, 20.984], [-0.007, 1.84, 20.975], [-0.01, 8.021, 20.975], [2.177, 3.386, 20.982]]}, "structure_relaxed_in_r2scan": {"lattice_angstrom": [[4.37, 6.18, 0.0], [-4.37, 6.18, 0.0], [2.182, 0.013, 40.07]], "species": ["W", "W", "W", "W", "W", "W", "W", "W", "W", "W", "W", "W", "W", "W", "W", "W", "Al", "Al", "Al", "Al", "Sb", "Sb", "Al", "Al", "Sb", "Sb", "Sb", "Sb", "Al", "Al", "Al", "Al", "Sb", "Sb", "Al", "Al", "Sb", "Sb", "Al", "Al", "Sb", "Sb", "Al", "Al", "Sb", "Sb", "Al", "Al", "Sb", "Sb", "Al", "Al", "Sb", "Sb", "Sb", "Sb", "Al", "Al", "Al", "Al", "Sb", "Sb", "Sb", "Sb", "Al", "Al", "Al", "W", "W", "W", "W", "W", "W", "W", "W", "W", "W", "W", "W", "W", "W", "W", "W", "W", "W", "W", "W", "W", "W", "W", "W", "W", "W", "W", "W", "W", "W", "W"], "cartesian_positions_angstrom": [[2.18, 3.373, -16.825], [-2.191, 3.373, -16.825], [-0.006, 1.817, -16.824], [-0.006, 7.997, -16.824], [2.179, 6.444, -16.818], [-2.191, 6.444, -16.818], [-0.006, 4.909, -16.79], [-0.006, 11.092, -16.79], [2.179, 7.981, -14.634], [-2.191, 7.981, -14.634], [2.18, 4.895, -14.515], [-2.191, 4.895, -14.515], [-0.006, 6.471, -14.506], [-0.006, 0.29, -14.503], [-0.005, 3.355, -14.492], [-0.005, 9.535, -14.494], [-2.187, 9.36, -12.428], [-2.187, 3.18, -12.428], [-0.003, 4.858, -12.304], [-0.003, 11.04, -12.304], [2.18, 6.641, -12.213], [-2.189, 6.641, -12.213], [2.184, 3.186, -9.81], [-2.188, 3.186, -9.81], [-0.002, 10.849, -9.62], [-0.002, 4.666, -9.621], [-2.186, 7.771, -7.654], [2.183, 7.771, -7.654], [-0.001, 6.287, -7.557], [-0.001, 0.108, -7.556], [-2.185, 9.27, -5.463], [-2.185, 3.09, -5.463], [0.0, 10.816, -5.463], [0.0, 4.635, -5.463], [0.0, 0.0, -3.278], [0.0, 6.18, -3.278], [-2.185, 7.725, -3.278], [2.185, 7.725, -3.278], [-2.185, 9.27, -1.092], [-2.185, 3.09, -1.092], [0.0, 10.816, -1.092], [0.0, 4.635, -1.092], [0.0, 0.0, 1.092], [0.0, 6.18, 1.092], [-2.185, 7.725, 1.092], [2.185, 7.725, 1.092], [2.185, 3.09, 3.278], [-2.185, 3.09, 3.278], [0.0, 10.816, 3.278], [0.0, 4.635, 3.278], [0.0, 0.0, 5.463], [0.0, 6.18, 5.463], [-2.185, 7.725, 5.463], [2.185, 7.725, 5.463], [-0.006, 4.585, 7.586], [0.003, 10.766, 7.586], [-2.186, 9.233, 7.695], [2.184, 9.217, 7.71], [0.003, 6.202, 9.666], [4.364, 6.203, 9.667], [-2.187, 7.829, 10.013], [2.183, 7.832, 10.05], [-0.016, 4.876, 11.937], [-0.036, 11.056, 11.937], [-0.044, 8.021, 12.05], [0.042, 1.841, 12.049], [2.176, 8.014, 14.079], [2.175, 4.992, 14.029], [-2.195, 4.872, 14.028], [0.024, 0.307, 14.18], [-0.042, 6.487, 14.18], [0.025, 3.365, 14.202], [-0.042, 9.545, 14.202], [-2.194, 8.009, 14.185], [2.176, 6.445, 16.394], [-2.194, 3.402, 16.402], [-2.194, 6.47, 16.394], [2.176, 3.379, 16.4], [-0.009, 11.104, 16.396], [-0.01, 4.924, 16.396], [-0.041, 1.834, 16.418], [0.022, 8.014, 16.418], [2.176, 4.924, 18.681], [2.176, 8.012, 18.71], [-0.013, 9.559, 18.694], [-0.006, 3.379, 18.695], [-2.195, 4.922, 18.684], [-0.006, 0.286, 18.694], [-0.013, 6.466, 18.694], [-2.194, 8.012, 18.686], [2.176, 6.465, 20.978], [-2.194, 3.38, 20.974], [-0.01, 11.103, 20.973], [-0.009, 4.922, 20.973], [-2.194, 6.466, 20.976], [-0.007, 1.83, 20.971], [-0.012, 8.011, 20.971], [2.176, 3.379, 20.972]]}}], "notes_on_the_results": {"notes": ["the search could add or remove atoms at the chemical potentials given, as if from a reservoir, and the interface energy includes what that gained; had the two crystals been their only source, with pure elements left over, the same cells would give 1.77 J/m², or less if those elements reacted in turn"]}, "run_times": ["structure search with the learned potential PET-MAD, 3 runs (98 to 148 atoms): 460 to 789 s each on 16 vCPUs (AMD EPYC, Intel Xeon).", "r²SCAN relaxation in our DFT code, 2 runs (98 to 140 atoms): 169 to 246 s each on 16 vCPUs (AMD EPYC, Intel Xeon).", "r²SCAN single point in our DFT code (140 atoms): 646 s on 16 vCPUs (AMD EPYC).", "r²SCAN single point in our DFT code (98 atoms): 104 s on 16 vCPUs (AMD EPYC)."]}